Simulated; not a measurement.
{"formula": "C3H6ClN3O4", "space_group": "Cmc2_1", "property": "refractive index and optical absorption", "method": {"name": "r²SCAN+rVV10 by independent particles, moved to HSE06's gap, without excitons, local fields, phonons or spin–orbit coupling", "program": "dft", "known_error": "In our tests on three crystals of molecules or rare-gas atoms the refractive index was 6 to 9% too high, partly because their relaxed cells are denser than the measured ones."}, "notes": ["The onsets rest on HSE06's gap, which is too narrow in such crystals, and leave out excitons, which lower a real edge and so take back much of that error, or reverse it. In our two tests, that gap lay 0.3 and 0.4 eV above the measured edge of absorption.", "The remaining notes are on the crystal's structure and ground state.", "In a crystal of molecules, the gap in r²SCAN+rVV10 was typically 35 to 45% narrower than by G₀W₀ in our tests."], "structure": {"cell": {"a": 6.506, "b": 10.282, "c": 9.841}, "sites": [["C", "4a", 0, 0.247, 0], ["C", "8b", 0.1644, 0.1436, 0.0234], ["H", "4a", 0, 0.0381, 0.518], ["H", "4a", 0, 0.0424, 0.1749], ["H", "8b", 0.2346, 0.1098, 0.9295], ["H", "8b", 0.2224, 0.3336, 0.6011], ["O", "4a", 0, 0.2353, 0.766], ["O", "4a", 0, 0.4282, 0.855], ["O", "8b", 0.1668, 0.4, 0.1346], ["N", "4a", 0, 0.0507, 0.0701], ["N", "4a", 0, 0.3107, 0.8613], ["N", "4a", 0, 0.3584, 0.1006], ["Cl", "4a", 0, 0.1644, 0.359]], "relaxed_in": "r²SCAN+rVV10", "starting_structure": "a measured one from the Crystallography Open Database"}, "values": {"refractive_index_at_long_wavelengths": 1.7, "electronic_permittivity": 2.89, "refractive_index_at_589_nm": 1.73, "refractive_index_at_589_nm_by_polarisation": {"along a": 1.75, "along b": 1.76, "along c": 1.68}, "birefringence_at_long_wavelengths": 0.071, "birefringence_at_589_nm": 0.076, "abbe_number": 33, "onset_of_direct_absorption_at_1_per_μm_eV": 3.88, "onset_above_band_gap_eV": 0.15, "onset_of_direct_absorption_at_10_per_μm_eV": 5.49, "direct_absorption_at_589_nm_per_μm": 0, "efficiency_of_an_ideal_solar_cell_0.5_μm_thick_by_direct_absorption_percent": 0.1}, "ground_state": {"method": "r²SCAN+rVV10", "program": "dft", "energy_above_hull_meV_per_atom": 590, "magnetic_order": "none"}, "notes_on_the_results": {"notes": ["Every transition is moved up by 1.12 eV, which makes the least direct gap 3.85 eV, as in HSE06. The band gap in HSE06 is 3.74 eV, and without phonons nothing is absorbed between the two.", "The transition across r²SCAN+rVV10's least direct gap, at Γ, is weak: its Kane energy 2|p|²/m is 0.02 eV, as a mean over polarisations (0.05 along a, 0.00 along b and 0.00 along c). That is summed over the 2 transitions within about 0.03 eV of the lowest. The first transition at that point whose mean Kane energy is 1 eV or more lies 2.35 eV higher.", "The polarisations' onsets lie close together: their spread, from where one reaches 1 per μm to where all do, is 0.03 eV.", "Up to 11 eV, the mean ε₂, smoothed, has peaks of 0.33 at 4.0 eV, 3.8 at 6.3 eV, 1.0 at 8.1 eV and 1.9 at 9.8 eV.", "The remaining notes are on the crystal's structure and ground state.", "Its volume ends 5% smaller than in the measured structure from which it began. The calculation leaves out thermal and zero-point expansion."]}, "run_times": {"this_property": ["HSE06 single point (34 atoms, 32 k-points): 1.9 min on 16 vCPUs (Intel Xeon).", "r²SCAN+rVV10 single point with independent-particle optics (34 atoms, 48 k-points, 81 empty bands): 13 min on 4 vCPUs (Intel Xeon).", "r²SCAN+rVV10 single point with independent-particle optics (34 atoms, 48 k-points, 1 k-point for the optics, 48 empty bands): 19 s on 16 vCPUs (AMD EPYC).", "Together these used 86 vCPU-minutes."]}}